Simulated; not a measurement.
{"material": "GaN with Gd on 16.7% of the cation sites, as a (0001) film at 0% biaxial strain", "wanted": "its permittivity, stiffness and piezoelectric constants", "series": ["GaN with 8 X on cation sites, in a cell of 48 formula units, as a film at 0% strain: the element X changes", "GaN with n Gd on cation sites, in a cell of 48 formula units, as a film at 0% strain: the number n changes", "GaN with 8 Gd on cation sites, in a cell of 48 formula units, as a film: the strain changes"], "method": "Plane-wave PAW DFT in our DFT code, at 0 K, in a neutral periodic cell of 48 formula units, Ga40Gd8N48, with a smooth cutoff centred at 570 eV (510 in HSE06). Structures were searched with the learned potential PET-MAD, and relaxed on the forces of r²SCAN+rVV10. The cations are in one fixed quasi-random arrangement. The film is a bulk cell with no surfaces, whose plane is held at this strain from the same composition's stress-free wurtzite phase (positive is tensile). Its height is free. The 4f shell of Gd is held in the core. Values in r²SCAN, PBEsol and LDA are each relaxed again in that functional, on its own lattice. Gaps are between the last filled and the first empty level on four k-points that include Γ, after a search for lower electronic states, and HSE06's are on the r²SCAN+rVV10 structures. Optical permittivities and Born charges are by perturbation theory, on k-points that our DFT code refines. The ions' harmonic response, the stiffness and the Berry phases are by finite differences on a shifted 2×2×2 k-mesh.", "definitions": "Permittivities are relative and at fixed strain, stiffnesses are at fixed field, and piezoelectric constants are the proper ones. All are those of one domain, with no part from moving walls, hopping defects or a change of phase. Axis 3 is c, from a cation to the anion that it bonds along c, and the tensors are averaged about it. d33f = e33/C33 and e31f = e31 − e33·C13/C33 are a clamped film's, kt² = e33²/(e33² + ε₀·ε33·C33), and the sound speed is the longitudinal one at open circuit. Stiffnesses are the slopes of the stress in the strained state, and C13 is that of σ3. The effective polar frequency is that at which one vibration with all the Born charges' strength would give the ions' part of the permittivity. The shifts are means along axis 3, for a field or a strain along it, and linearity is tested only there. Coordinations are Hoppe's effective ones.", "known_errors": ["Mean errors of r²SCAN+rVV10 against measurements at room temperature, with marks that were set beforehand: undoped wurtzites' stiffness, 5% on 15 values (mark 10%); undoped wurtzites' piezoelectric constants, 17% on 6 values (mark 20%); undoped wurtzites' static permittivity, 8% on 5 values (mark 15%); d33 in wurtzite alloys other than AlScN, 57% on 4 values (mark 30%), which misses; their gain in d33, 37% on 6 changes with doping (mark 50%); wurtzites' optical permittivity, 12% on 11 values (mark 10%) and 37% on 5 changes with doping (mark 50%), which misses.", "For GaN alone, the sizes were off by these amounts: static permittivity +0 to +1% (2 values); stiffness −2 to +5% (5 values); optical permittivity +1% (1 value).", "Most alloys' measured values are films' or resonators', and laboratories differ by up to about half, so that error may not all be the method's. Strained films, GaN's piezoelectric constants and hosts other than AlN, GaN and ZnO weren't checked against measurements.", "Against denser k-meshes, in three alloys, the semilocal permittivities, stiffnesses and e33 moved by 0.2% at most, and the shears' e by under 2%.", "In 8 polar cells VASP, along our DFT code's patterns of shifts, differed on average by 12.6% in the ions' part of ε33, 1.2% in e33 and 0.3% in C33.", "In 12 nitride alloys, the standard deviation between two or three quasi-random arrangements was 0 to 8% in e33, 1 to 12% in d33f and 0 to 5% in ε33."], "phases": {"wurtzite": {"static_permittivity_33": {"r²SCAN+rVV10": 12.64, "r²SCAN": 12.74, "PBEsol": 13.36, "LDA": 12.9}, "static_permittivity_11": {"r²SCAN+rVV10": 10.85, "r²SCAN": 10.92, "PBEsol": 11.42, "LDA": 11.06}, "optical_permittivity_33": {"r²SCAN+rVV10": 5.98, "r²SCAN": 5.97, "PBEsol": 6.53, "LDA": 6.36}, "optical_permittivity_11": {"r²SCAN+rVV10": 5.89, "r²SCAN": 5.87, "PBEsol": 6.41, "LDA": 6.26}, "e33_C_per_m2": {"r²SCAN+rVV10": 1.2, "r²SCAN": 1.14, "PBEsol": 1.2, "LDA": 1.27}, "e31_C_per_m2": {"r²SCAN+rVV10": -0.56, "r²SCAN": -0.52, "PBEsol": -0.54, "LDA": -0.59}, "e15_C_per_m2": {"r²SCAN+rVV10": -0.36, "r²SCAN": -0.33, "PBEsol": -0.33, "LDA": -0.36}, "d33f_pm_per_V": {"r²SCAN+rVV10": 4.17, "r²SCAN": 3.97, "PBEsol": 4.43, "LDA": 4.41}, "e31f_C_per_m2": {"r²SCAN+rVV10": -1.03, "r²SCAN": -0.96, "PBEsol": -1.02, "LDA": -1.1}, "thickness_coupling_kt2_percent": {"r²SCAN+rVV10": 4.3, "r²SCAN": 3.8, "PBEsol": 4.3, "LDA": 4.7}, "C33_GPa": {"r²SCAN+rVV10": 289, "r²SCAN": 286, "PBEsol": 271, "LDA": 289}, "C11_GPa": {"r²SCAN+rVV10": 283, "r²SCAN": 281, "PBEsol": 269, "LDA": 286}, "C12_GPa": {"r²SCAN+rVV10": 132, "r²SCAN": 127, "PBEsol": 125, "LDA": 135}, "C13_GPa": {"r²SCAN+rVV10": 113, "r²SCAN": 109, "PBEsol": 108, "LDA": 117}, "C44_GPa": {"r²SCAN+rVV10": 74, "r²SCAN": 74, "PBEsol": 70, "LDA": 73}, "sound_speed_along_c_km_per_s": {"r²SCAN+rVV10": 6.75, "r²SCAN": 6.73, "PBEsol": 6.55, "LDA": 6.68}, "gap_eV": {"r²SCAN+rVV10": 2.22, "r²SCAN": 2.22, "PBEsol": 1.76, "LDA": 1.95, "HSE06": 3.09}, "lattice_constants_A": {"r²SCAN+rVV10": [3.29, 5.267], "r²SCAN": [3.298, 5.28], "PBEsol": [3.293, 5.27], "LDA": [3.262, 5.222]}, "what_explains_them_in_r²SCAN+rVV10": {"c_over_a": 1.601, "mean_u": 0.3814, "least_and_most_buckling_of_a_column_A": [0.28, 0.73], "volume_per_cation_site_A3": 24.69, "density_g_per_cm3": 6.613, "by_element": {"Ga": {"coordination": 4.0, "bond_A": 1.96, "bader_charge_e": 1.64, "born_charge_11_33_e": [2.68, 2.78], "shift_against_N_pm_per_MV_per_cm": 0.27, "shift_against_N_pm_per_percent_of_strain": 0.75}, "Gd": {"coordination": 4.0, "bond_A": 2.244, "bader_charge_e": 1.9, "born_charge_11_33_e": [3.21, 3.5], "shift_against_N_pm_per_MV_per_cm": 0.49, "shift_against_N_pm_per_percent_of_strain": 2.67}, "N": {"coordination": 3.7, "bond_A": 1.978, "bader_charge_e": -1.68, "born_charge_11_33_e": [-2.77, -2.9]}}, "mean_stress_in_the_plane_GPa": 0.0, "effective_polar_frequency_11_33_per_cm": [510, 461], "ions'_part_of_the_permittivity_33": {"linear": 6.66, "between fields of ±1 MV/cm": 6.66}, "with_the_ions_clamped": {"e33_C_per_m2": -0.89, "C33_GPa": 388}, "ions'_part_of_e33_C_per_m2": {"linear": 2.1, "between strains of ±0.5%": 2.1}}}}, "changes": {"from": "GaN with Gd on 16.7% of the cation sites, stress-free", "the wurtzite phase's static permittivity along c": {"r²SCAN+rVV10": 0.0, "r²SCAN": -0.01, "PBEsol": 0.0, "LDA": 0.0, "methods_agree_on_the_sign": "too close to tell"}, "the wurtzite phase's e33, in C/m²": {"r²SCAN+rVV10": 0.0, "r²SCAN": 0.0, "PBEsol": 0.0, "LDA": 0.0, "methods_agree_on_the_sign": "too close to tell"}, "the wurtzite phase's d33 with its plane clamped, in pm/V": {"r²SCAN+rVV10": 0.0, "r²SCAN": 0.0, "PBEsol": 0.0, "LDA": 0.01, "methods_agree_on_the_sign": "too close to tell"}, "the wurtzite phase's thickness coupling kt², in %": {"r²SCAN+rVV10": 0.0, "r²SCAN": 0.0, "PBEsol": 0.0, "LDA": 0.0, "methods_agree_on_the_sign": "too close to tell"}, "the wurtzite phase's C33, in GPa": {"r²SCAN+rVV10": 0, "r²SCAN": 0, "PBEsol": 0, "LDA": 0, "methods_agree_on_the_sign": "too close to tell"}}, "r²SCAN+rVV10_structure_of_the_wurtzite_phase": {"cell_A": [[9.87, 0.0, 0.0], [0.0, 11.397, 0.0], [0.0, 0.0, 10.533]], "fractional_positions": {"Ga": "0.0020 0.0008 0.9995; 0.1620 0.2469 0.9975; 0.9971 0.1621 0.2480; 0.1614 0.4078 0.2461; 0.9927 0.9999 0.5000; 0.1544 0.2504 0.4983; 0.9967 0.1665 0.7490; 0.1625 0.4092 0.7531; 0.0088 0.5045 0.9959; 0.1571 0.7559 0.0025; 0.0034 0.6753 0.2499; 0.1568 0.9255 0.2474; 0.9939 0.5000 0.5074; 0.1542 0.7571 0.5011; 0.9961 0.6680 0.7492; 0.1561 0.9214 0.7540; 0.3274 0.9994 0.0018; 0.4982 0.2518 0.0057; 0.3283 0.1746 0.2446; 0.5086 0.4007 0.2504; 0.5066 0.2437 0.4936; 0.3281 0.1583 0.7527; 0.3292 0.4898 0.0152; 0.4975 0.7523 0.9983; 0.5036 0.9271 0.2531; 0.5094 0.7539 0.5096; 0.4993 0.9196 0.7500; 0.8335 0.2523 0.9935; 0.6708 0.1601 0.2549; 0.6756 0.9966 0.5020; 0.8335 0.2496 0.5058; 0.6688 0.1631 0.7427; 0.8412 0.4195 0.7541; 0.6647 0.5000 0.9998; 0.8442 0.7502 0.9966; 0.8403 0.9199 0.2541; 0.6768 0.5003 0.5120; 0.8353 0.7491 0.5069; 0.6767 0.6730 0.7537; 0.8415 0.9146 0.7471", "Gd": "0.3318 0.0057 0.4915; 0.5082 0.3995 0.7509; 0.3258 0.6724 0.2360; 0.3287 0.4898 0.4800; 0.3269 0.6713 0.7536; 0.6683 0.0031 0.9931; 0.8462 0.4124 0.2483; 0.6696 0.6747 0.2498", "N": "0.9972 0.0047 0.1858; 0.1575 0.2461 0.1833; 0.9939 0.1631 0.4376; 0.1301 0.4048 0.4282; 0.9973 0.0054 0.6867; 0.1629 0.2449 0.6885; 0.9975 0.1654 0.9354; 0.1667 0.4116 0.9409; 0.0280 0.5182 0.1781; 0.1457 0.7710 0.1831; 0.9965 0.6634 0.4391; 0.1425 0.9136 0.4305; 0.0045 0.5008 0.6946; 0.1410 0.7646 0.6849; 0.0039 0.6656 0.9341; 0.1643 0.9193 0.9413; 0.3302 0.0064 0.1966; 0.5047 0.2379 0.1903; 0.3284 0.1970 0.4272; 0.5313 0.4049 0.4400; 0.3257 0.9942 0.7039; 0.4957 0.2145 0.6743; 0.3322 0.1671 0.9419; 0.4946 0.4175 0.9608; 0.3361 0.4717 0.2062; 0.5000 0.7776 0.1767; 0.3322 0.6885 0.4597; 0.5222 0.9106 0.4375; 0.3199 0.4861 0.6905; 0.5205 0.7599 0.6929; 0.3268 0.6603 0.9764; 0.4783 0.9095 0.9326; 0.6724 0.9989 0.2055; 0.8316 0.2283 0.1779; 0.6735 0.1615 0.4419; 0.8337 0.4151 0.4612; 0.6730 0.9972 0.6955; 0.8329 0.2522 0.6922; 0.6628 0.1926 0.9251; 0.8388 0.4208 0.9453; 0.6543 0.4911 0.1812; 0.8535 0.7632 0.1805; 0.6700 0.6639 0.4619; 0.8351 0.9122 0.4424; 0.6868 0.5109 0.6974; 0.8376 0.7521 0.6917; 0.6691 0.6694 0.9450; 0.8549 0.9081 0.9303"}}, "run_times": ["one phase's search with PET-MAD, and its r²SCAN+rVV10 relaxations in our DFT code (96 atoms): 172 s on 4 vCPUs (AMD EPYC).", "one phase's search with PET-MAD, and its r²SCAN+rVV10 relaxations in our DFT code (96 atoms): 136 s on 8 vCPUs (AMD EPYC).", "one phase's r²SCAN+rVV10 relaxations in our DFT code as a clamped film, with starts and steps from PET-MAD (96 atoms): 119 s on 8 vCPUs (Intel Xeon).", "r²SCAN+rVV10 relaxations and responses to fields and strains, for 1 phase, in our DFT code (96 atoms): 4,232 s on 16 vCPUs (Intel Xeon).", "the phases relaxed again in r²SCAN, in our DFT code, with steps from PET-MAD (96 atoms): 111 s on 8 vCPUs (AMD EPYC).", "r²SCAN relaxations and responses to fields and strains, for 1 phase, in our DFT code (96 atoms): 2,923 s on 16 vCPUs (AMD EPYC).", "the phases relaxed again in PBEsol, in our DFT code, with steps from PET-MAD (96 atoms): 72 s on 8 vCPUs (Intel Xeon).", "PBEsol relaxations and responses to fields and strains, for 1 phase, in our DFT code (96 atoms): 2,234 s on 16 vCPUs (AMD EPYC).", "the phases relaxed again in LDA, in our DFT code, with steps from PET-MAD (96 atoms): 105 s on 8 vCPUs (Intel Xeon).", "LDA relaxations and responses to fields and strains, for 1 phase, in our DFT code (96 atoms): 2,575 s on 16 vCPUs (Intel Xeon).", "HSE06 single points in our DFT code, with a search for lower electronic states (96 atoms): 286 s on 16 vCPUs (Intel Xeon)."]}